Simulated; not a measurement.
{"material": "amorphous Si₂Ta₂O₉ on InGaP₂", "family": "amorphous insulators on silicon, germanium and other cubic channels", "design": {"channel": "InGaP2", "host": "Ta", "guest": "Si", "share": 0.5, "nitrogen": 0}, "what": "band alignment of amorphous Si₂Ta₂O₉ and InGaP₂(001), as the mean of 10 stacks", "method": "A stack is periodic, with two abrupt interfaces on InGaP₂(001), and has no native oxide, interlayer, hydrogen or fixed charge. Both of the channel's faces end in Ga and In. The insulator has just enough extra anions to take the electrons of the faces' cut bonds. The channel is an unstrained, ordered cell of eight atoms, and not a random alloy. The insulator was melted and quenched between the faces by the learned potential PET-MAD, with every mass set to 25 u, under restraints that keep the channel whole, its back bonds free of anions, the anions apart and the film unpolarised. Then r²SCAN relaxed it for up to about eight steps at one k-point, with the channel's inner planes held, and lined up the two sides by the potentials at their atoms. The insulator's edges are medians over 6 cells of the glass alone, which PET-MAD quenched and r²SCAN relaxed. They are from PBE0 with 1/ε∞ of exact exchange, in one snapshot of PET-MAD's zero-point and 300 K vibrations. The channel's edges are HSE06's at r²SCAN's lattice, with the valence edge raised as spin–orbit coupling raises r²SCAN's. The code is our DFT code, but for the channel's lattice and spin–orbit shift and the glass's ε∞, which are VASP's. The optical permittivity is from r²SCAN in VASP.", "check_against_measurements": {"summary": "This method failed its check, against internal photoemission from one group on 12 channels and photoemission from seven groups on silicon. Between channels, a change in the insulator's conduction edge over the channel's valence edge was 0.68 eV off (root mean square), where 0.5 was allowed and predicting no change gives 0.70. A change of insulator was 0.69 eV off for electrons, against 0.64, and 0.87 for holes, against 0.92. Without silica, both were about twice as far off as predicting no change. Against internal photoemission, the conduction edges of insulators other than silica lay 0.5 eV too low on silicon, on average, and 0.5 eV too high on germanium. Barriers for holes were 0.7 eV too high on average, and Al₂O₃'s and HfO₂'s on silicon 0.9 to 2.3 eV too high. Nine of the alloy channels weren't compared, SiGe among them. The channel's gap, which the barrier for electrons subtracts, is unchecked, as are the density, the permittivity and the bonds.", "properties": {}}, "caveats": ["The potential feels no long-range field, and it sets where the ions near the interface end up, and so the interface's dipole. Melting eight pairs again in r²SCAN moved their mean barriers by up to 0.7 eV, and the standard errors leave that out.", "A stack has a gap if r²SCAN gives it over 0.3 eV at its one k-point. The others are averaged in, and the mean is unsound if they are the majority.", "By our own rule, a cell is partly crystallised if its cations' strongest Bragg peak is over half a perfect crystal's. Glassy ones have 0.15 to 0.4 of it, and some lie between.", "The hybrid's gaps of these glasses can miss those of real films by about 2 eV either way. Silica's is 9.9 eV against a measured 8.9 (Afanas'ev and Stesmans, 2000)."], "percent_of_stacks_with_a_gap": 100.0, "channel_gap_ev": 1.741, "values": {"electron_barrier_ev": 1.655, "hole_barrier_ev": 3.36, "insulator_gap_ev": 6.757, "density_g_cm3": 4.57, "optical_permittivity": 2.94}, "standard_errors_of_sampling": {"electron_barrier_ev": 0.2, "hole_barrier_ev": 0.209, "insulator_gap_ev": 0.165, "density_g_cm3": 0.097, "optical_permittivity": 0.047}, "standard_deviation_between_stacks_ev": 0.547, "with_the_glass_edges_from": {"r2scan": {"electron_barrier_ev": 0.672, "hole_barrier_ev": 1.822}, "hse06": {"electron_barrier_ev": 1.035, "hole_barrier_ev": 2.579}, "dielectric_dependent_pbe0_at_rest": {"electron_barrier_ev": 1.695, "hole_barrier_ev": 3.598}}, "partly_crystallised_but_counted_with_the_rest": {"stacks": "0 of 10", "cells_of_the_glass": "0 of 6"}, "definitions": "The barrier for holes is the channel's valence edge less the insulator's, and that for electrons is the insulator's conduction edge less the channel's. By our own rule, the glass's valence edge passes over one filled level for every 20 anions, which in oxides usually puts it 0.2 to 0.7 eV under the highest, and with nitrogen can put it further. Its conduction edge passes over up to as many empty levels that are spread over fewer than ten atoms.", "run_times": ["r²SCAN and HSE06 on the channel's crystal in our DFT code (8 atoms): 85 s on 16 vCPUs (Intel Xeon).", "melt, quench and vibrations of the glass with PET-MAD, 6 runs (104 atoms): 1,718 to 2,191 s each on 4 vCPUs (AMD EPYC).", "r²SCAN relaxation of the glass in our DFT code, 6 runs (104 atoms): 182 to 539 s each on 16 vCPUs (AMD EPYC, Intel Xeon).", "levels of the glass in our DFT code, once with HSE06 and twice with dielectric-dependent PBE0, 6 runs (104 atoms): 229 to 577 s each on 16 vCPUs (AMD EPYC, Intel Xeon).", "melt and quench of the insulator on the channel with PET-MAD, 10 runs (230 atoms): 535 to 1,407 s each on 16 vCPUs (AMD EPYC, Intel Xeon).", "r²SCAN relaxation of the stack in our DFT code, 10 runs (230 atoms): 149 to 795 s each on 16 vCPUs (AMD EPYC, Intel Xeon)."]}